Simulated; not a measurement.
{"title": "CF₃I breaking its C–I bond, on bare InAs(110)", "sort": "an etchant's dissociation", "process": "chemical etching, by neutral molecules or atoms in a vacuum, with no ions, light or solvent", "equation": "the surface + CF₃I(g) → CF₃ (on 1 In) + I (on 1 As)", "notation": "A star marks an atom that is bound to the rest of the solid, a dot a dangling bond, and (g) one molecule or atom in the gas.", "surface": "bare InAs(110).", "molecules": ["CF₃I, trifluoroiodomethane"], "series": [{"series": "A molecule breaks one of its bonds on a bare surface (the surface: bare InAs(110))", "what_changes": "the etchant", "here": "CF₃I"}, {"series": "A molecule breaks one of its bonds on a bare surface (the etchant: CF₃I)", "what_changes": "the surface and its site", "here": "bare InAs(110)"}], "method": {"slab": "The slab was cut from the bulk crystal, with 5 atomic layers and a bare, relaxed back. The lowest 2 are held. For this record DFT relaxed all but the 24 held atoms of the slab's 60 (In₃₀As₃₀), in a periodic cell of 12.90 by 12.16 Å at 90° (1.57 nm²) that is 27.5 Å high.", "dft": "Plane-wave PAW DFT, with a cutoff of 570 eV (around which the plane waves fade out), a 2×2 mesh of k-points shifted from Γ by 0.5 and 0.5 of a step, Gaussian smearing of 0.01 eV and a dipole correction. Each gas is one molecule in a box, at the same cutoff. Structures were converged on r²SCAN+rVV10's own forces, to 0.03 eV/Å unless a doubt says otherwise, by our optimiser, in which a learned potential only chooses the next point. Each energy is then a single point with a search for lower electronic states, magnetic ones included. The values in HSE06-D3(BJ), rev-vdW-DF2, RPBE and ωB97M-V are such single points on r²SCAN+rVV10's structures, and not those methods' own minima or saddles. RPBE has no dispersion term, so can put a state that dispersion binds, as it does a large adsorbed molecule, far too high.", "search": "Paths were searched with the potential PET-MAD (PET-MAD-S 1.6, learned from r²SCAN without spin), with D3(BJ) added. From 3 choices of reacting atoms it relaxed 105 poses with the bonds half made, tried to climb from 17 of them to saddles, and drove the bonds from 10 other starts, and found 15 paths, repeats included. The choices were of these sorts: with only I drawn to In; with I drawn to In and C to As; with I drawn to In and C to In. 6 of the lowest paths were then tried in DFT. The record gives one that runs downhill from the gas if there is one, and otherwise the lowest, preferring those without side reactions. Each saddle has a negative curvature in DFT, and was followed down on both sides. A lower path, or another reaction altogether, may exist. Any barrier between the gas and the path's start wasn't searched for in DFT. Beside those counts, a second search from 40 new starts, with another learned potential, offered DFT two further paths. The path that is given came from it. The lowest product was sought from poses of the whole gas, and then by 406 relaxations in another learned potential, with the fragments set down at random sites or as in like cases' products. DFT relaxed 3 of the forms that those searches gave. The times that are listed leave out those searches' runs on the potentials.", "zero_point_terms": "They are harmonic, from the vibrations of 13 atoms at and around the reacting bonds, with all the others held.", "warnings": "The optimiser's points go through the program's interface for dynamics, which can warn of a trajectory's energy whenever the search jumps to an unrelated structure. A real change of electronic state at a given structure shows against its single point, and is then listed as a doubt."}, "known_errors": ["This sort of step hasn't been checked against measurements. Where 17 saddles from the same search were set against experiments, mostly for small molecules on silicon and metals, r²SCAN+rVV10's energy from the gas was off by 0.38 eV on average (70% of their mean size), and too low in 16.", "In a random 44 steps with a whole barrier, a harder search from another seed moved that by a mean 0.04 eV (3%), and lowered no highest saddle by over 0.05 eV, but in two it found only a barrier 0.3 or 0.5 eV (5 or 48%) higher. Of eight with a partial or stray path, it lowered one by 1.05 eV (75% of those barriers' mean). Of 11 with no barrier, it gave a saddle in one. ", "Energies are electronic ones, extrapolated to no smearing, with no zero-point, thermal or entropy terms and no spin–orbit coupling. They hold for this slab and coverage, and the slab's size wasn't varied for this case.", "The usual search tries only some starts, at nearby pairs of sites, so for a dissociation it can miss a much easier route, such as an attack from another side or by a farther atom."], "reacting_bonds": {"mechanism_searched": "One C–I bond parts. The halves were drawn towards open atoms of the surface, but are free to end anywhere, or to part further.", "site_and_mechanism": "with I drawn to In and C to In", "bonds_to_break": ["I65–C61"], "pairs_that_the_search_drew_together": ["In49–I65", "In51–C61"]}, "outcome": "One saddle was found on the path. The lowest product found with no other bond of the gas parted is CF₃ (on 1 As) + I (on 1 In).", "values": [{"quantity": "barrier", "definition": "The energy of the saddle less that of the path's start.", "eV": {"r²SCAN+rVV10": 0.94, "HSE06-D3(BJ)": 1.06, "rev-vdW-DF2": 0.83, "RPBE": 0.98, "ωB97M-V": 1.27}, "agreement": "The slab's 4 methods with dispersion span 0.44 eV, or 47% of r²SCAN+rVV10's value.", "zero_point_term_to_add_eV": {"r²SCAN+rVV10": -0.04}}, {"quantity": "saddle's energy from the gas", "definition": "The energy of the saddle less that of the reactants apart. It's negative where the saddle lies below the gas's level.", "eV": {"r²SCAN+rVV10": 0.32, "HSE06-D3(BJ)": 0.34, "rev-vdW-DF2": 0.29, "RPBE": 1.0, "ωB97M-V": 0.72}, "agreement": "The slab's 4 methods with dispersion agree on the sign, and span 0.43 eV, or 134% of r²SCAN+rVV10's value. RPBE, without dispersion, has the same sign as r²SCAN+rVV10.", "zero_point_term_to_add_eV": {"r²SCAN+rVV10": -0.03}}, {"quantity": "reverse barrier", "definition": "The energy of the saddle less that of the path's end.", "eV": {"r²SCAN+rVV10": 0.97, "HSE06-D3(BJ)": 1.12, "rev-vdW-DF2": 0.88, "RPBE": 0.89, "ωB97M-V": 1.42}, "agreement": "The slab's 4 methods with dispersion span 0.54 eV, or 56% of r²SCAN+rVV10's value.", "zero_point_term_to_add_eV": {"r²SCAN+rVV10": -0.02}}, {"quantity": "adsorption energy", "definition": "The energy of the path's start less that of the reactants apart. It's negative where the gas binds, before it reacts. Only places near the reacting sites were searched.", "eV": {"r²SCAN+rVV10": -0.62, "HSE06-D3(BJ)": -0.71, "rev-vdW-DF2": -0.54, "RPBE": 0.02, "ωB97M-V": -0.55}, "agreement": "The slab's 4 methods with dispersion agree on the sign, and span 0.17 eV, or 27% of r²SCAN+rVV10's value.", "zero_point_term_to_add_eV": {"r²SCAN+rVV10": 0.01}}, {"quantity": "reaction energy", "definition": "The energy of the path's end less that of the reactants apart. It's negative where the step releases energy. The product is the minimum in which this path ends, and may not be the lowest.", "eV": {"r²SCAN+rVV10": -0.65, "HSE06-D3(BJ)": -0.78, "rev-vdW-DF2": -0.59, "RPBE": 0.11, "ωB97M-V": -0.7}, "agreement": "The slab's 4 methods with dispersion agree on the sign, and span 0.19 eV, or 29% of r²SCAN+rVV10's value. RPBE, without dispersion, has the opposite sign to r²SCAN+rVV10.", "zero_point_term_to_add_eV": {"r²SCAN+rVV10": -0.01}}, {"quantity": "reaction energy to the lowest product found", "definition": "The energy of the same bond's splitting, to the lowest product of a separate search over sites and conformers, which a learned potential proposed and DFT relaxed. No path to that product was calculated. This case's series take this value. In it C61 is bonded to F63, F62, F64 and As55; I65 is bonded to In49.", "eV": {"r²SCAN+rVV10": -1.95, "HSE06-D3(BJ)": -2.1, "rev-vdW-DF2": -1.73, "RPBE": -1.05, "ωB97M-V": -2.08}, "agreement": "The slab's 4 methods with dispersion agree on the sign, and span 0.37 eV, or 19% of r²SCAN+rVV10's value. RPBE, without dispersion, has the same sign as r²SCAN+rVV10."}], "rate_constants": {"about": "log₁₀ of rates in s⁻¹ over one saddle at one site, by harmonic transition-state theory. Each takes its method's energies, and r²SCAN+rVV10's quantum vibrations of the atoms that the zero-point terms cover, with those under 50 cm⁻¹ raised to that. The spread is that of the methods with dispersion. It isn't the whole error, since tunnelling, other paths, anharmonic motion and the other atoms' entropy are left out. None is given where a barrier is too low for the theory, or from a molecule that the method binds by under 3kT. They haven't been checked against measurements, and aren't rates of growth or etching.", "tables": [{"of": "From the gas over the saddle. It's for a free site and an ideal gas at 1 Torr, and holds while adsorbed molecules mostly desorb again. None is given where they would mostly fill the site.", "rates": [{"celsius": 25, "log10_per_second": {"r²SCAN+rVV10": -4.4, "HSE06-D3(BJ)": null, "rev-vdW-DF2": -3.8, "RPBE": -15.9, "ωB97M-V": -11.1}}, {"celsius": 250, "log10_per_second": {"r²SCAN+rVV10": -1.8, "HSE06-D3(BJ)": -2.0, "rev-vdW-DF2": -1.4, "RPBE": -8.3, "ωB97M-V": -5.6}, "spread_in_decades": 4.2}, {"celsius": 600, "log10_per_second": {"r²SCAN+rVV10": -0.2, "HSE06-D3(BJ)": -0.3, "rev-vdW-DF2": 0.0, "RPBE": -4.1, "ωB97M-V": -2.5}, "spread_in_decades": 2.5}]}, {"of": "From the path's start over the saddle. The molecule can desorb instead, so this doesn't rank gases by how readily they react.", "rates": [{"celsius": 25, "log10_per_second": {"r²SCAN+rVV10": -2.8, "HSE06-D3(BJ)": -4.8, "rev-vdW-DF2": -0.9, "RPBE": null, "ωB97M-V": -8.4}, "spread_in_decades": 7.5}, {"celsius": 250, "log10_per_second": {"r²SCAN+rVV10": 3.9, "HSE06-D3(BJ)": 2.7, "rev-vdW-DF2": 4.9, "RPBE": null, "ωB97M-V": 0.7}, "spread_in_decades": 4.2}, {"celsius": 600, "log10_per_second": {"r²SCAN+rVV10": 7.4, "HSE06-D3(BJ)": 6.7, "rev-vdW-DF2": 8.0, "RPBE": null, "ωB97M-V": 5.5}, "spread_in_decades": 2.5}]}, {"of": "Backwards from the path's end over the saddle.", "rates": [{"celsius": 25, "log10_per_second": {"r²SCAN+rVV10": -3.5, "HSE06-D3(BJ)": -6.1, "rev-vdW-DF2": -1.9, "RPBE": -2.2, "ωB97M-V": -11.2}, "spread_in_decades": 9.3}, {"celsius": 250, "log10_per_second": {"r²SCAN+rVV10": 3.5, "HSE06-D3(BJ)": 2.0, "rev-vdW-DF2": 4.4, "RPBE": 4.2, "ωB97M-V": -0.9}, "spread_in_decades": 5.3}, {"celsius": 600, "log10_per_second": {"r²SCAN+rVV10": 7.2, "HSE06-D3(BJ)": 6.3, "rev-vdW-DF2": 7.7, "RPBE": 7.6, "ωB97M-V": 4.6}, "spread_in_decades": 3.1}]}]}, "states": {"about": "All of these are r²SCAN+rVV10's, unless a key names another method. An atom's number is its place in the cell, and a bonded neighbour is any atom within about 1.3 times the sum of the covalent radii, which at a saddle can be a mere contact. Energies count from the surface before the step, with any arriving gas far away. An imaginary wavenumber is from DFT's curvature along a direction that the optimiser's model gave, so its size is a lower limit. A slab's gap and edges are those of the whole thin slab at its k-points, surface states and underside included, so they aren't the material's own. Those points omit Γ, so they can overstate even the slab's gap, and serve only to compare states. Where a molecule has no bound empty level, its LUMO is a state of its box. The dipole is the whole cell's, and is positive where its positive end is on top.", "in_order": [{"state": "the surface before the step", "is": "a minimum", "bonded_neighbours_Å": {"In49": "As43 2.60, As55 2.61, As59 2.61", "In51": "As45 2.60, As55 2.61, As57 2.61"}, "bader_charges_e": {"In49": 0.74, "In51": 0.74}, "gap_eV": {"r²SCAN+rVV10": 1.69, "HSE06-D3(BJ)": 2.0}, "band_edges_from_the_vacuum_eV": {"r²SCAN+rVV10": {"highest_filled": -5.4, "lowest_empty": -3.71}, "HSE06-D3(BJ)": {"highest_filled": -5.54, "lowest_empty": -3.54}}, "dipole_e_Å": 0.0}, {"state": "the arriving gas", "is": "a molecule of CIF₃", "lengths_Å": {"I65–C61": 2.16}, "bonded_neighbours_Å": {"C61": "F64 1.33, F63 1.33, F62 1.33, I65 2.16", "I65": "C61 2.16"}, "bader_charges_e": {"C61": 1.86, "I65": 0.13}, "homo_lumo_gap_eV": {"r²SCAN+rVV10": 4.68, "HSE06-D3(BJ)": 5.56}}, {"state": "the path's start", "is": "a minimum", "energy_eV": -0.62, "lengths_Å": {"I65–C61": 2.21, "In49–I65": 4.98, "In51–C61": 3.87}, "bonded_neighbours_Å": {"In49": "As55 2.60, As59 2.61, As43 2.61", "In51": "As45 2.61, As55 2.62, As57 2.63, I65 3.34", "C61": "F64 1.33, F63 1.33, F62 1.33, I65 2.21", "I65": "C61 2.21, In51 3.34"}, "bader_charges_e": {"In49": 0.74, "In51": 0.78, "C61": 1.84, "I65": 0.1, "sum over the atoms from the gas": -0.07}, "gap_eV": {"r²SCAN+rVV10": 1.69, "HSE06-D3(BJ)": 2.01}, "dipole_e_Å": 0.01, "other_bonds_since_the_reactants": "In51–I65 formed"}, {"state": "the saddle", "is": "a saddle", "energy_eV": 0.32, "lengths_Å": {"I65–C61": 2.81, "In49–I65": 4.48, "In51–C61": 2.77}, "imaginary_wavenumber_per_cm": 145, "bonded_neighbours_Å": {"In49": "As55 2.59, As59 2.61, As43 2.62", "In51": "As55 2.63, As57 2.67, As45 2.69, I65 3.21", "C61": "F64 1.35, F62 1.36, F63 1.37", "I65": "As56 2.71, In51 3.21"}, "bader_charges_e": {"In49": 0.75, "In51": 0.89, "C61": 1.58, "I65": -0.1, "sum over the atoms from the gas": -0.57}, "gap_eV": {"r²SCAN+rVV10": 1.53, "HSE06-D3(BJ)": 1.86}, "dipole_e_Å": -0.43, "other_bonds_since_the_reactants": "As56–I65 formed"}, {"state": "the path's end", "is": "a minimum", "energy_eV": -0.65, "lengths_Å": {"I65–C61": 3.74, "In49–I65": 4.3, "In51–C61": 2.27}, "bonded_neighbours_Å": {"In49": "As55 2.59, As59 2.62, As43 2.62", "In51": "C61 2.27, As55 2.65, As57 2.66, As45 2.70", "C61": "F62 1.36, F63 1.36, F64 1.36, In51 2.27", "I65": "As56 2.56"}, "bader_charges_e": {"In49": 0.75, "In51": 0.92, "C61": 1.51, "I65": -0.18, "sum over the atoms from the gas": -0.74}, "gap_eV": {"r²SCAN+rVV10": 1.6, "HSE06-D3(BJ)": 1.96}, "dipole_e_Å": -0.41, "other_bonds_since_the_reactants": "As56–I65 formed"}]}, "structures": {"about": "Positions in Å of the reacting groups and the atoms that hold them, with the vacuum along +z. The minima and saddles are r²SCAN+rVV10's. The slab is periodic in its plane, so two bonded atoms may be printed a cell apart.", "the path's start": "As43 4.31 -1.54 12.71; As45 8.61 -1.54 12.67; In49 4.29 0.44 14.41; In51 8.55 0.32 14.50; As55 6.44 1.73 15.12; As56 6.49 -4.38 15.06; As57 10.71 1.67 15.15; As59 2.13 1.72 15.13; C61 8.95 -0.55 18.25; F62 10.27 -0.60 18.04; F63 8.54 0.70 18.06; F64 8.71 -0.89 19.51; I65 7.90 -1.93 16.89", "the saddle": "As43 4.32 -1.55 12.73; As45 8.61 -1.46 12.75; In49 4.30 0.43 14.45; In51 8.50 0.22 14.84; As55 6.39 1.77 15.18; As56 6.49 -4.60 14.81; As57 10.71 1.68 15.17; As59 2.13 1.71 15.13; C61 8.69 -0.39 17.54; F62 9.98 -0.78 17.59; F63 8.69 0.97 17.66; F64 8.11 -0.83 18.68; I65 7.28 -2.42 16.21", "the path's end": "As43 4.30 -1.53 12.74; As45 8.62 -1.44 12.86; In49 4.36 0.42 14.49; In51 8.65 0.25 14.97; As55 6.47 1.75 15.20; As56 6.37 -4.76 14.62; As57 10.77 1.84 15.11; As59 2.19 1.72 15.13; C61 8.97 -0.77 16.97; F62 9.29 -2.09 16.93; F63 10.01 -0.17 17.62; F64 7.91 -0.66 17.82; I65 6.02 -3.02 16.46"}, "run_times": ["search for the step's paths with the learned potential PET-MAD and D3(BJ) (65 atoms): 1,069 s on 16 vCPUs (AMD EPYC).", "starts for a second search with the learned potential PET-MAD and D3(BJ) (65 atoms): 191 s on 8 vCPUs (AMD EPYC).", "searches for saddles and their ends with a learned potential, and not DFT (65 atoms): 92 s on one shared H100.", "single points on a second search's paths with the learned potential PET-MAD and D3(BJ) (65 atoms): 37 s on 4 vCPUs (AMD EPYC).", "r²SCAN+rVV10 relaxation, with the learned potential PET-MAD choosing the steps, 6 runs (60 to 65 atoms): 83 to 356 s each on 16 vCPUs (AMD EPYC, AMD EPYC 9755, Intel Xeon).", "r²SCAN+rVV10 single point, with a search for lower electronic states, 9 runs (60 to 65 atoms): 142 to 989 s each on 16 vCPUs (AMD EPYC, AMD EPYC 9755, Intel Xeon).", "r²SCAN+rVV10 relaxation of a molecule in the DFT code, with the learned potential PET-MAD choosing the steps (5 atoms): 33 s on 8 vCPUs (Intel Xeon).", "r²SCAN+rVV10 single point of a molecule in the DFT code, with a search for lower electronic states (5 atoms): 36 s on 8 vCPUs (Intel Xeon).", "r²SCAN+rVV10 search for saddles and their ends in the DFT code, with the learned potential PET-MAD choosing the steps (65 atoms): 4,615 s on 16 vCPUs (Intel Xeon).", "rev-vdW-DF2 single point, with a search for lower electronic states, 2 runs (60 to 65 atoms): 109 to 214 s each on 16 vCPUs (AMD EPYC 9755, Intel Xeon).", "RPBE single point, with a search for lower electronic states, 2 runs (60 to 65 atoms): 86 to 153 s each on 16 vCPUs (AMD EPYC, Intel Xeon 6975P-C).", "HSE06-D3(BJ) single point, with a search for lower electronic states (65 atoms): 33 s on one H100.", "ωB97M-V single point, with a search for lower electronic states, 2 runs (60 to 65 atoms): 92 to 95 s each on one H100.", "rev-vdW-DF2 single point of a molecule in the DFT code, with a search for lower electronic states (5 atoms): 27 s on 8 vCPUs (AMD EPYC).", "RPBE single point of a molecule in the DFT code, with a search for lower electronic states (5 atoms): 19 s on 8 vCPUs (AMD EPYC).", "HSE06-D3(BJ) single point of a molecule in the DFT code, with a search for lower electronic states (5 atoms): 36 s on 8 vCPUs (AMD EPYC).", "ωB97M-V single point of a molecule in the DFT code, with a search for lower electronic states (5 atoms): 77 s on 8 vCPUs (AMD EPYC).", "HSE06-D3(BJ) single point, with a search for lower electronic states (60 atoms): 854 s on 16 vCPUs (Intel Xeon).", "a run of the DFT code that needed more memory, 2 runs (60 to 65 atoms): 1,398 to 2,955 s each on 16 vCPUs (Intel Xeon).", "rev-vdW-DF2 single points on 3 structures in the DFT code, with a search for lower electronic states (65 atoms): 383 s on 16 vCPUs (AMD EPYC).", "RPBE single points on 3 structures in the DFT code, with a search for lower electronic states (65 atoms): 816 s on 16 vCPUs (Intel Xeon).", "HSE06-D3(BJ) single points on 3 structures in the DFT code, with a search for lower electronic states (65 atoms): 3,558 s on 16 vCPUs (AMD EPYC).", "ωB97M-V single points on 3 structures in the DFT code, with a search for lower electronic states (65 atoms): 291 s on one H100.", "r²SCAN+rVV10 force constants by finite differences in the DFT code, 4 runs (60 to 65 atoms): 1,690 to 3,596 s each on 16 vCPUs (AMD EPYC 9755, Intel Xeon 6975P-C).", "r²SCAN+rVV10 force constants by finite differences in the DFT code (5 atoms): 164 s on 8 vCPUs (AMD EPYC)."]}